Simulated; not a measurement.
{"step": "Ni(acac)* → Ni(CH3C(O)CHC(CH2)O)* + H*", "abbreviations": {"acac": "acetylacetonate, C5H7O2"}, "face": "Ni(111)", "about": "Part of a network of reactions for the thermal atomic layer deposition of Ni on itself. The slab was cut from the crystal at rev-vdW-DF2's lattice (a = 3.497 Å), and is 6.1 Å thick, with its lowest 50% of atoms held. It's a magnet in rev-vdW-DF2, with up to 0.7 μB on an atom, and the learned potentials that proposed its structures take no spin. In rev-vdW-DF2's tests of this slab with Cl, CO and an adatom, a finer k-mesh than the energies' moved an energy of adsorption by up to 0.01 eV (0.8%), a wider cell (where the site was the same) by 0.007 eV (0.4%), and more held layers by 0.01 eV (0.6%), where the percentages are of those energies' mean size. r²SCAN+rVV10 makes the clean slab a stronger magnet than rev-vdW-DF2 does (0.81 μB an atom against 0.65), and can stand apart on it: counted from CH₄ and H₂, it puts a C atom 0.48 eV higher, against at most 0.13 on the pure metals without spin.", "method": "Plane-wave PAW DFT in our DFT code. rev-vdW-DF2 made the structures and vibrations, from starts that learned potentials proposed, and r²SCAN+rVV10, optB88-vdW and RPBE are single points on those structures. optB88-vdW is close kin to rev-vdW-DF2, so their agreement shows little, and RPBE has no dispersion, so it binds large fragments too weakly. A star marks what is adsorbed. Each fragment is alone in its cell on a clean face, where a film that grows is crowded and rough. Energies are electronic, with no zero-point energy unless they say so. The slab is Ni64, with its lowest 32 atoms held, in a cell of 0.85 nm² by 22.5 Å, with a dipole correction. Its k-mesh is 2×2 shifted for structures and 3×3 shifted for energies, which are extrapolated from a Gaussian smearing of 0.2 eV. Each energy had a search for lower electronic states. rev-vdW-DF2's also tested for a magnet, and the other methods have spin only where it found one. Wavenumbers are with the slab held still, so by the reduced mass the stretch of a bond to one of its atoms is too low, by up to about half where that atom is much the lighter. Reactants and products are each at their lowest found, and apart, from runs that aren't among those timed here. Atoms count as bonded within 1.22 times the sum of their covalent radii plus 0.1 Å, and hollows of different stacking aren't told apart.", "search": "The learned potential PET-MAD began 18 scans and 40 guesses with the bonds half made, and refined the lowest, which it also tried at 24 other places. Another learned potential climbed from 32 copies of the lowest tops. DFT tried 4 of the lowest paths, and a lower one may exist. Moves between sites and conformers are taken to be faster than the step. One calculator jumped between all these structures, which is the likely cause of any warning on its trajectory's energy.", "known_errors": ["Against 15 barriers of small molecules on Ru, Rh, Ir and NiAl, derived from measurements (three are those of functionals that match molecular beams, one of them RPBE), the mean absolute error was 0.41 eV (46% of the mean size) in rev-vdW-DF2, 0.50 (55%) in r²SCAN+rVV10, 0.35 (39%) in optB88-vdW and 0.16 (18%) in RPBE. On average rev-vdW-DF2 put the 7 from the gas 0.56 eV (77%) too low, the 5 splittings on the surface 0.29 eV (31%) too low and the 3 recombinations 0.28 eV (22%) too high. In rev-vdW-DF2, 29 differences between them of over 0.2 eV (0.87 on average) were 58% off, and 86% had the right sign. So rev-vdW-DF2 missed our pass mark (0.2 eV and 25%, with differences under 50% off and 85% right in sign). RPBE met it. Trends between faces are barely tested. No measured case had a halogen, a precursor or a large ligand, or was on Mo or a silicide.", "In all 26 whole reactions that were checked against tabulated enthalpies (of metal halides, carbonyls and RuO₄), all four methods put the way from the gaseous precursor to the film too far uphill, by a mean 1.6 to 1.9 eV a molecule (47% to 57% of the mean size). Their spread doesn't show this error, and how it's shared among the steps is unknown.", "A random 162 steps were searched again on PET-MAD alone, about three times as hard and from another seed. In rev-vdW-DF2 its top was over 0.1 eV lower (about 14% of a typical barrier) in 24, and that much higher in 11. Only 10 of the lower ones were converged saddles that lead to the products, and those were at most 0.5 eV lower.", "As a test of the program alone, VASP made r²SCAN+rVV10 single points on the same structures for 1099 steps of smaller fragments without spin. Its barriers differed from our DFT code's by a mean 0.004 eV (0.6% of their mean size), and by at most 0.03."], "outcome": "The top is a saddle that was converged on DFT's forces, with a negative curvature along its mode. DFT relaxations from its two sides gave the structures before and after it. Those could stop at 0.05 eV/Å, so either may be a shelf and no true minimum.", "top_above_the_reactants_eV": {"rev-vdW-DF2": 0.46, "r²SCAN+rVV10": 0.36, "optB88-vdW": 0.6, "RPBE": 1.32, "range": "0.96 eV, 140% of their mean size (0.24 eV without RPBE)"}, "reaction_energy_eV": {"rev-vdW-DF2": -0.26, "r²SCAN+rVV10": -0.41, "optB88-vdW": -0.16, "RPBE": 0.6, "range": "1.01 eV, 283% of their mean size (0.25 eV without RPBE)", "signs": "differ, but only by RPBE's"}, "rates": {"about": "By transition-state theory, at kT/h over the highest in free energy of the top and the two sides, with no tunnelling, diffusion or count of equivalent paths. Where two fragments meet, a constant is per site, and is to be multiplied by both coverages. The adsorbate's atoms vibrate harmonically on a rigid slab, with imaginary modes and those under 50 cm⁻¹ raised to that, which understates the entropy of what is loosely bound.", "°C": [200, 300, 400], "forward": {"rev-vdW-DF2_zero_point_change_to_the_top_eV": -0.19, "rev-vdW-DF2_prefactor_over_the_top_at_300_°C_per_s": "5.4e+11", "log10_rate_constant_per_s": {"rev-vdW-DF2": [8.8, 9.4, 9.8], "r²SCAN+rVV10": [9.8, 10.2, 10.5], "optB88-vdW": [7.3, 8.1, 8.7], "RPBE": [-0.3, 1.8, 3.3], "range": [10.1, 8.4, 7.2], "range_without_RPBE": [2.5, 2.1, 1.8]}}, "backward": {"rev-vdW-DF2_zero_point_change_to_the_top_eV": -0.04, "rev-vdW-DF2_prefactor_over_the_top_at_300_°C_per_s": "1.2e+13", "log10_rate_constant_per_s": {"rev-vdW-DF2": [5.7, 7.1, 8.0], "r²SCAN+rVV10": [5.2, 6.7, 7.7], "optB88-vdW": [5.3, 6.7, 7.7], "RPBE": [5.8, 7.1, 8.0], "range": [0.6, 0.4, 0.3], "range_without_RPBE": [0.5, 0.4, 0.3]}}}, "in_rev-vdW-DF2": {"apart": {"Ni(acac)*": "Ni to 3 Ni; O to 1 Ni", "Ni(CH3C(O)CHC(CH2)O)*": "Ni to 3 Ni; C to 1 Ni (×2); O to 1 Ni", "H*": "H to 3 Ni"}, "along_the_path": {"before": {"eV_against_the_top_on_the_structures_mesh": -0.39, "parting_C2–H5_Å": 1.1, "bonded": "Ni to 4 Ni; C to 1 Ni (×2); O to 1 Ni"}, "top": {"eV_against_the_top_on_the_structures_mesh": 0.0, "parting_C2–H5_Å": 1.45, "bonded": "Ni to 3 Ni; C to 1 Ni (×3); H to 1 Ni; O to 1 Ni"}, "after": {"eV_against_the_top_on_the_structures_mesh": -0.49, "parting_C2–H5_Å": 2.36, "bonded": "Ni to 3 Ni; C to 1 Ni (×3); H to 3 Ni; O to 1 Ni"}}, "at_the_top": {"bonds_to_the_slab_Å": {"Ni1–Ni(s)": [2.28, 2.37, 2.54], "C2–Ni(s)": [2.12], "H5–Ni(s)": [1.58], "C6–Ni(s)": [2.28], "O7–Ni(s)": [2.01], "C8–Ni(s)": [2.07]}, "own_bonds_Å": {"C2–C6": 1.47, "Ni1–O7": 1.97, "C6–O7": 1.34, "C6–C8": 1.46, "C8–C10": 1.45, "C10–C11": 1.51, "Ni1–O15": 1.92, "C10–O15": 1.27}, "bader_charge_e": -0.29, "bader_charges_e": {"Ni1": 0.54, "C2": -0.11, "C6": 0.55, "O7": -1.06, "C8": -0.13, "C10": 0.81, "C11": 0.01, "O15": -1.11}, "work_function_eV": {"clean": 5.33, "with_it": 4.26}, "d_band_centre_of_the_bonded_atoms_when_clean_eV": -1.46, "moment_of_the_cell_μB": {"clean": 41.45, "with_it": 41.61}, "largest_move_of_a_slab_atom_Å": 0.2, "wavenumbers_cm-1": "830i 61 73 80 92 113 152 188 194 242 246 260 281 312 369 385 429 533 545 613 659 804 867 878 923 981 994 1059 1077 1142 1205 1276 1338 1374 1396 1406 1425 1475 1589 2935 2994 3003 3021 3038 3073", "structure_Å": "Ni1 0.00 0.00 1.86; C2 3.03 2.92 2.31; H3 3.75 2.23 2.77; H4 2.97 3.89 2.80; H5 3.94 3.33 1.27; C6 1.73 2.27 2.07; O7 1.72 0.93 2.05; C8 0.49 3.03 2.22; H9 0.64 4.09 2.44; C10 -0.69 2.48 2.84; C11 -1.68 3.44 3.44; H12 -2.70 3.06 3.31; H13 -1.49 3.52 4.53; H14 -1.60 4.44 3.00; O15 -0.94 1.24 2.99; Ni(s) -0.90 0.78 -0.08; Ni(s) 0.39 -1.42 0.00; Ni(s) 1.65 0.71 0.06; Ni(s) 2.85 2.92 0.20; Ni(s) 0.33 2.96 0.15"}}, "run_times": ["a search for a fragment's poses with the learned potential PET-MAD (79 atoms): 587 s on 16 vCPUs (AMD EPYC).", "a search for a step's saddles with the learned potential PET-MAD (79 atoms): 1,275 s on 16 vCPUs (AMD EPYC).", "rev-vdW-DF2 search for a saddle and its ends in our DFT code, with the learned potential PET-MAD choosing the steps, 2 runs (79 atoms): 1,387 to 3,002 s each on 16 vCPUs (Intel Xeon).", "rev-vdW-DF2 relaxation of a slab in our DFT code (64 atoms): 78 s on 16 vCPUs (AMD EPYC).", "rev-vdW-DF2 single point on a slab in our DFT code, with a search for lower electronic states, 3 runs (64 to 79 atoms): 145 to 244 s each on 16 vCPUs (AMD EPYC, Intel Xeon).", "r²SCAN+rVV10 single point on a slab in our DFT code, with a search for lower electronic states, 2 runs (64 to 79 atoms): 460 to 550 s each on 16 vCPUs (AMD EPYC, Intel Xeon).", "optB88-vdW single point on a slab in our DFT code, with a search for lower electronic states, 2 runs (64 to 79 atoms): 158 to 242 s each on 16 vCPUs (AMD EPYC, Intel Xeon).", "RPBE single point on a slab in our DFT code, with a search for lower electronic states, 2 runs (64 to 79 atoms): 130 to 316 s each on 16 vCPUs (AMD EPYC, Intel Xeon).", "searches for saddles and their ends with a learned potential, and not DFT (79 atoms): 7 s on one shared H100.", "rev-vdW-DF2 force constants of an adsorbate by finite differences in our DFT code, 3 runs (79 atoms): 533 to 933 s each on 16 vCPUs (AMD EPYC)."]}